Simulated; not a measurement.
{"formula": "Ag2Au5Al", "space_group": "Pbam", "property": "electric field gradients and quadrupole couplings", "method": {"name": "r²SCAN", "program": "dft", "known_error": "These runs use's own PAW data, which differ from the ground state's."}, "notes": ["The gradients are for atoms at rest. Vzz is the tensor's principal value of largest size. A coupling is the size of eQVzz/h, for the isotope's tabulated quadrupole moment Q (Stone, IAEA, INDC(NDS)-0833, 2021). A site's number counts its element's sites in the structure's order.", "Spin–orbit coupling is left out, which can move the gradients at and beside Au. In our tests it moved some heavy elements' by next to nothing, and Bi's in Bi₂Se₃ by over half."], "caution": "Some of these results are doubtful; see the notes after them.", "values": {"sites": {"Ag": {"Vzz_1e21_V_per_m2": 0.74, "asymmetry": 0.71}, "Au1": {"Vzz_1e21_V_per_m2": -8.0, "asymmetry": 0.78, "Vzz_axis": "along c", "isotope": "197Au", "quadrupole_coupling_size_MHz": 106, "highest_NQR_line_MHz": 58.0}, "Au2": {"Vzz_1e21_V_per_m2": -6.7, "asymmetry": 0.06, "Vzz_axis": "at 89° to its shortest bond (to Al)", "isotope": "197Au", "quadrupole_coupling_size_MHz": 88.6, "highest_NQR_line_MHz": 44.3}, "Au3": {"Vzz_1e21_V_per_m2": 8.03, "asymmetry": 0.32, "Vzz_axis": "towards a neighbouring Al", "isotope": "197Au", "quadrupole_coupling_size_MHz": 106, "highest_NQR_line_MHz": 54.0}, "Al": {"Vzz_1e21_V_per_m2": 1.29, "asymmetry": 0.32, "isotope": "27Al", "quadrupole_coupling_size_MHz": 4.57, "highest_NQR_line_MHz": 1.34}}}, "structure": {"cell": {"a": 5.638, "b": 11.279, "c": 4.325}, "sites": [["Ag", "4g", 0.1851, 0.1444, 0], ["Au", "2b", 0, 0, 0.5], ["Au", "4g", 0.1922, 0.4015, 0], ["Au", "4h", 0.0364, 0.7322, 0.5], ["Al", "2d", 0, 0.5, 0.5]], "relaxed_in": "r²SCAN", "starting_structure": "a calculated one from the Alexandria database"}, "ground_state": {"method": "r²SCAN", "program": "dft", "energy_above_hull_meV_per_atom": 20, "magnetic_order": "none"}, "notes_on_the_results": {"notes": ["At Au1, a coarser mesh of k-points changes the gradient by 11%.", "At Au2, a coarser mesh of k-points changes the gradient by 6%.", "At Au3, a coarser mesh of k-points changes the gradient by 6%.", "By Löwdin's projections in the DFT code, Au1's d orbitals hold 9.75 electrons, and dxy + dx²−y² − (dxz + dyz)/2 − dz² is −0.03, with z along the axis of Vzz; Au2's d orbitals hold 9.72 electrons, and dxy + dx²−y² − (dxz + dyz)/2 − dz² is −0.04, with z along the axis of Vzz; Au3's d orbitals hold 9.75 electrons, and dxy + dx²−y² − (dxz + dyz)/2 − dz² is +0.05, with z along the axis of Vzz. These counts move charge from anions to cations, so they compare only between sites with like neighbours, and to about 0.03 electron. A positive imbalance makes Vzz more positive, but uneven p orbitals, which aren't counted, often outweigh it.", "The gradient at Au1, Au2 and Au3 is less sure than the known error says. Those of linear gold(I) were 11 to 38% too small, and those of square-planar gold(III) up to 1.9 mm/s off, most of all where the measured one is near zero.", "At Ag and Al, a coarser mesh of k-points may change the gradient by up to a quarter, or by 0.04 × 10²¹ V/m² where it is small."]}, "run_times": {"this_property": ["r²SCAN single point with electric field gradients (16 atoms, 640 k-points): 82 s on 4 vCPUs (Intel Xeon).", "r²SCAN single point with electric field gradients on a coarser k-mesh as a check (16 atoms, 336 k-points): 2.0 min on 4 vCPUs (Intel Xeon).", "r²SCAN single point (16 atoms, 336 k-points): 26 s on 16 vCPUs (AMD EPYC).", "Together these used 20 vCPU-minutes."]}}